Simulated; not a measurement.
{"formula": "CuO", "space_group": "P2/m", "property": "the electronic and static permittivities, Born charges and optical vibrations at Γ", "method": {"name": "the dielectric response, starting from the crystal as relaxed in r²SCANh", "program": "our DFT code", "run_in": "r²SCAN, with HSE06's ε∞", "as_run": ["A magnet's response isn't set up here in r²SCANh, so the crystal was relaxed again in r²SCAN. Its cell is then 0.5% larger, and its gap on the k-mesh is 0.34 eV."], "in_general": "Perturbation theory gives the electronic permittivity and, except in most magnets, the Born charges. Where it can't take the ground state's functional, another stands in. Harmonic vibrations give the ions' part. Against measurements, r²SCAN's electronic permittivity was typically 5% off (HSE06's 2%), at worst 31% high or 66% low, and the top frequency 3%. Across 120 crystals, r²SCAN's static permittivity was typically 4% off below 20, and 21% above. Our DFT code gives the electrons' response and force constants. A repeat uses VASP. Our own scripts take slopes where runs give only forces or Berry phases, impose symmetry and sum rules, find the modes, and apply Gonze and Lee's formulas.", "caveats": ["Our DFT code calculated the vibrations at Γ and the Born charges in r²SCAN, from the forces and the Berry phases with atoms moved, for the relaxed crystal, in its magnetic order and averaged over that order's domains. Perturbation theory here doesn't take that functional with spin, so the electronic permittivity is HSE06's, on the same structure. In our tests HSE06's electronic permittivity was 5% below the measured one in MnO, and 7 to 25% below PBEsol+U's in four oxides."]}, "notes": ["A magnet's response isn't set up here in r²SCANh, so the crystal was relaxed again in r²SCAN. Its cell is then 0.5% larger, and its gap on the k-mesh is 0.34 eV.", "Our DFT code calculated the vibrations at Γ and the Born charges in r²SCAN, from the forces and the Berry phases with atoms moved, for the relaxed crystal, in its magnetic order and averaged over that order's domains. Perturbation theory here doesn't take that functional with spin, so the electronic permittivity is HSE06's, on the same structure. In our tests HSE06's electronic permittivity was 5% below the measured one in MnO, and 7 to 25% below PBEsol+U's in four oxides."], "structure": {"cell": {"a": 2.884, "b": 2.878, "c": 5.139, "beta": 94.24}, "sites": [["Cu", "1a", 0, 0, 0], ["Cu", "1h", 0.5, 0.5, 0.5], ["O", "2m", 0.4669, 0, 0.7495]], "relaxed_in": "r²SCANh", "starting_structure": "a measured one from the Crystallography Open Database"}, "values": {"electronic_permittivity": "5.23 (in HSE06, on the structure from r²SCAN)", "static_permittivity": 7.4, "refractive_index": "2.287 (in HSE06, on the structure from r²SCAN)", "birefringence": "0.217 (in HSE06, on the structure from r²SCAN)", "lowest_optical_vibration_at_Γ_in_cm⁻¹": "174 (in r²SCAN)", "highest_vibration_at_Γ_without_the_longitudinal_shift_in_cm⁻¹": "634 (in r²SCAN)", "highest_vibration_at_Γ_with_the_longitudinal_shift_in_cm⁻¹": 644}, "notes_on_the_results": {"notes": ["Electronic permittivity ε∞, with the ions held: 4.89 along b, and from 4.91 to 5.89 in the plane of a and c, with a mean of 5.23. Well below the gap and above the vibrations, the mean gives a refractive index of 2.287, and the birefringence is 0.217.", "Born charges in e, as means over directions: Cu1 +1.77 (principal values +0.62, +2.14 and +2.56), Cu2 +1.68 (principal values +0.57, +1.81 and +2.67), O −1.73 (principal values −1.98, −1.65 and −1.56).", "Static permittivity, with the ions free and the cell held: 7.18 along b, and from 6.78 to 8.30 in the plane of a and c, with a mean of 7.42. Of the 2.19 that the ions add to the mean, 0.76 comes from the vibration at 545 cm⁻¹ (kinetic energy 80% O and 20% Cu), 0.76 from that at 480 cm⁻¹ (75% O and 25% Cu) and 0.65 from that at 507 cm⁻¹ (75% O and 25% Cu). The polar vibrations' mean frequency, weighted by what each adds and taken over inverse squares, is 509 cm⁻¹. That leaves out those under 480 cm⁻¹, which together add only 0.02.", "Optical vibrations at Γ, without the longitudinal shift, in cm⁻¹: 174*, 176*, 305, 317*, 335, 480*, 507*, 545*, 634. Those marked * are infrared-active. The lowest one's kinetic energy is 95% Cu, and the highest one's 100% O. With the field that a long polar wave brings, the highest frequency in any direction is 644 cm⁻¹, and that vibration's kinetic energy is 80% O and 20% Cu.", "For comparison, the crystal was relaxed again and calculated wholly in PBEsol, with a U of 7 eV on Cu. Its volume there is 0.5% larger. That gives a mean electronic permittivity of 8.19 and a static one of 10.4, with the lowest vibration at 161 cm⁻¹."]}, "run_times": {"this_calculation": ["Our DFT code, r²SCAN single point (8 atoms, 112 k-points, spin-polarised): 6 s on 4 vCPUs (AMD EPYC).", "Our DFT code, r²SCAN single point (8 atoms, 480 k-points, spin-polarised): 5 s on 16 vCPUs (AMD EPYC).", "Our DFT code, r²SCAN relaxation, 2 runs (8 atoms, spin-polarised): 7 s (462 k-points, 2 steps) and 10 s (200 k-points, 9 steps) on 16 vCPUs (AMD EPYC).", "Our DFT code, r²SCAN single point with band energies, 3 runs (8 atoms, 462 k-points, spin-polarised): from 7 s (bands at 76 k-points) to 11 s (bands at 731 k-points) on 16 vCPUs (AMD EPYC), summing to 28 s.", "Our DFT code, r²SCAN finite-difference Γ-point phonons with their ground state (8 atoms, 462 k-points, spin-polarised): 11 min on 16 vCPUs (AMD EPYC).", "Our DFT code, r²SCAN single point with Berry-phase polarisation, 13 runs (8 atoms, 637 k-points, spin-polarised): 55 s to 3.3 min each on 16 vCPUs, summing to 28 min.", "Our DFT code, HSE06 single point (8 atoms, 96 k-points, spin-polarised): 10 s on 16 vCPUs (AMD EPYC).", "Our DFT code, HSE06 DFPT permittivity and Born charges with their ground state (8 atoms, 96 k-points, spin-polarised): 7.1 min on 16 vCPUs (AMD EPYC).", "Our DFT code, PBEsol+U single point, 4 runs (8 atoms, spin-polarised): from 5 s (60 k-points, light settings) to 7 s (112 k-points) on 4 vCPUs (AMD EPYC), summing to 23 s.", "Our DFT code, PBEsol+U single point (8 atoms, 480 k-points, spin-polarised): 9 s on 16 vCPUs (AMD EPYC).", "Our DFT code, PBEsol+U search for the lowest filling of the orbitals, 2 runs (8 atoms, 45 k-points, spin-polarised, light settings): 3 to 8 s each on 4 vCPUs (AMD EPYC).", "Our DFT code, PBEsol+U relaxation, 2 runs (8 atoms, spin-polarised): 12 s (462 k-points, 2 steps) and 17 s (200 k-points, 7 steps) on 16 vCPUs (Intel Xeon).", "Our DFT code, PBEsol+U single point with band energies, 3 runs (8 atoms, 462 k-points, spin-polarised): from 5 s (bands at 30 k-points) to 11 s (bands at 680 k-points) on 16 vCPUs (AMD EPYC), summing to 22 s.", "Our DFT code, PBEsol+U DFPT Γ-point phonons, permittivity and Born charges with their ground state (8 atoms, 270 k-points, 360-point k-mesh for the field's response in a reduced basis, spin-polarised): 5.1 min on 16 vCPUs (AMD EPYC).", "Together these used 14 vCPU-hours."]}}